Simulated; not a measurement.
{"formula": "Ni4Pt3", "space_group": "Immm", "property": "band gap", "method": {"name": "HSE06, without phonons or spin–orbit coupling", "program": "dft", "known_error": "In our tests HSE06 closed several narrow gaps, of up to 0.3 eV, and an optical one of 0.75 eV. A zero can also be false where the real crystal has a lower symmetry."}, "notes": ["The remaining notes are on the crystal's structure and ground state.", "r²SCAN can give a metal moments that are too large, or that the real one lacks, and can choose the wrong order."], "structure": {"cell": {"a": 2.695, "b": 3.571, "c": 18.591}, "sites": [["Ni", "4i", 0, 0, 0.283], ["Ni", "4i", 0, 0, 0.4267], ["Pt", "2a", 0, 0, 0], ["Pt", "4i", 0, 0, 0.1464]], "relaxed_in": "r²SCAN", "starting_structure": "a calculated one from the Alexandria database"}, "values": {"band_gap_eV": 0.0}, "ground_state": {"method": "r²SCAN", "program": "dft", "energy_above_hull_meV_per_atom": 6, "band_gap_eV": 0.0, "band_gap_with_spin_orbit_eV": 0.0, "magnetic_order": "ferromagnetic"}, "notes_on_the_results": {"notes": ["Neither spin has a gap at the Fermi level in HSE06."]}, "run_times": {"this_property": ["HSE06 single point with band energies (7 atoms, 200 k-points, bands at 10 k-points, spin-polarised): 8.6 min on 16 vCPUs (AMD EPYC).", "HSE06 single point (7 atoms, 200 k-points, spin-polarised): 2.8 min on 16 vCPUs (AMD EPYC).", "Together these used 3.0 vCPU-hours."]}}